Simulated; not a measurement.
{"formula": "NbHPo2", "space_group": "R3m", "property": "spin–orbit splittings at the band edges", "method": {"name": "r²SCAN with spin–orbit coupling", "program": "dft", "known_error": "In our tests on 11 semiconductors with no atom heavier than tellurium, r²SCAN's split-off energies were typically 5% under the measured ones (in Carrier and Wei, arXiv:cond-mat/0403409), while its gaps are usually too narrow, and its spin splittings have had only one test against measurement (Sakano et al., arXiv:1205.3005)."}, "notes": ["The bands, and so the gap, were made self-consistent with spin–orbit coupling, with no atom moved.", "Coordinates of k are in the reciprocal axes of the conventional cell.", "The remaining notes are on the crystal's structure and ground state.", "Nearly all the compounds of Po from which the hull is built are copies of like elements' compounds, so a missing competing phase is likelier than usual.", "Without spin–orbit coupling, the gap in r²SCAN+rVV10 of a compound of Pb, Bi or Po can be far wider than the real one, as it is in PbTe and Bi₂Te₃.", "With spin–orbit coupling a gap in r²SCAN+rVV10 is usually too narrow, so it needn't be nearer the real one than the gap without."], "caution": "Some of these results are doubtful; see the notes after them.", "structure": {"cell": {"a": 3.67, "c": 22.648}, "sites": [["Nb", "3a", 0, 0, 0], ["H", "3a", 0, 0, 0.333], ["Po", "3a", 0, 0, 0.5777], ["Po", "3a", 0, 0, 0.7555]], "relaxed_in": "r²SCAN+rVV10", "starting_structure": "a guess, made by putting other elements into another crystal's structure, with its cell estimated from like compounds, by learned potentials and a fit to DFT's volumes"}, "values": {"r²SCAN_gap_without_the_coupling_eV": 0.77, "r²SCAN_gap_with_the_coupling_eV": 0.6, "valence_top_at": "near k = (0.49, 0.02, 0.5)", "conduction_bottom_at": "near k = (0.17, 0.17, 0)", "valence_spin_splitting_meV": 99, "valence_spin_splitting_coefficient_α_eV_Å": 1.4, "conduction_spin_splitting_meV": 250}, "ground_state": {"method": "r²SCAN+rVV10", "program": "dft", "energy_above_hull_meV_per_atom": 0, "magnetic_order": "none"}, "notes_on_the_results": {"notes": ["In so narrow a gap the coupling may have inverted the bands, which this calculation doesn't check.", "Without the coupling, neither edge is a threefold level that lies clear of the other bands, so no split-off energy is given.", "Spins at the valence edge: the band's two branches lie 99 meV apart. The edge lies 0.036 Å⁻¹ from the zone-boundary point k = (0.5, 0, 0.5), where time reversal makes them meet, and 26 meV higher than the band there. Near that point they part by 2αk, with a linear coefficient α of 1.41 eV Å along [0 1 0] and next to nothing across it. The spins keep mostly to one axis, roughly along [3 1 1]. Their component along it makes up 100% of their squared length, with each direction of k weighted by its splitting squared. The points that are equivalent to it, or nearly, have other axes, and over them all the share is 79%. Rashba's pattern makes up 47% of the spins' squared length, with the same weights.", "Spins at the conduction edge: the band's two branches lie 247 meV apart. The edge is a valley away from the k-points at which time reversal makes them meet, so it has no linear coefficient."]}, "run_times": {"this_property": ["r²SCAN single point, 2 runs (4 atoms): 4 s (100 k-points) and 6 s (400 k-points) on 4 vCPUs (AMD EPYC).", "r²SCAN single point with band energies, 4 runs (4 atoms, 338 k-points): from 7 s (bands at 8 k-points) to 16 s (bands at 156 k-points) on 4 vCPUs (AMD EPYC), summing to 46 s.", "r²SCAN+SOC single point with band energies (4 atoms, 200 k-points, with a search for the band edges over many further k-points): 30 s on 16 vCPUs (AMD EPYC).", "Together these used 12 vCPU-minutes."]}}